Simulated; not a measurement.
{"formula": "ScZn2Ga", "space_group": "P4/mmm", "property": "electric field gradients and quadrupole couplings", "method": {"name": "r²SCAN", "program": "dft", "known_error": "In our tests on 74 crystals, 83 quadrupole couplings of various elements lay typically 10% from the measured ones, and within 25% four times in five, though small ones can be far off."}, "notes": ["The gradients are for atoms at rest. Vzz is the tensor's principal value of largest size. A coupling is the size of eQVzz/h, for the isotope's tabulated quadrupole moment Q (Stone, IAEA, INDC(NDS)-0833, 2021)."], "caution": "Some of these results are doubtful; see the notes after them.", "values": {"sites": {"Sc": {"Vzz_1e21_V_per_m2": 0.4, "asymmetry": 0.0, "isotope": "45Sc", "quadrupole_coupling_size_MHz": 2.11, "highest_NQR_line_MHz": 0.451}, "Zn": {"Vzz_1e21_V_per_m2": 2.56, "asymmetry": 0.04, "isotope": "67Zn", "quadrupole_coupling_size_MHz": 7.55, "highest_NQR_line_MHz": 2.26}, "Ga": {"Vzz_1e21_V_per_m2": 7.16, "asymmetry": 0.0, "Vzz_axis": "along c", "isotope": "69Ga", "quadrupole_coupling_size_MHz": 29.6, "highest_NQR_line_MHz": 14.8}}}, "structure": {"cell": {"a": 4.001, "c": 4.106}, "sites": [["Sc", "1a", 0, 0, 0], ["Zn", "2e", 0, 0.5, 0.5], ["Ga", "1c", 0.5, 0.5, 0]], "relaxed_in": "r²SCAN", "starting_structure": "a calculated one from the Alexandria database"}, "ground_state": {"method": "r²SCAN", "program": "dft", "energy_above_hull_meV_per_atom": 73, "magnetic_order": "none"}, "notes_on_the_results": {"notes": ["By Löwdin's projections, Ga's p orbital along the axis of Vzz holds 0.95 electrons, and the two across it 1.05 each on average. These counts move charge from anions to cations, so they compare only between sites with like neighbours, and to about 0.03 electron. In our tests an imbalance of under 0.2 electron followed the gradient poorly.", "At Sc and Zn, a coarser mesh of k-points may change the gradient by up to a quarter, or by 0.04 × 10²¹ V/m² where it is small."]}, "run_times": {"this_property": ["r²SCAN single point with electric field gradients (4 atoms, 14,896 k-points): 16 s on 16 vCPUs (AMD EPYC).", "r²SCAN single point with electric field gradients (4 atoms, 5,600 k-points): 23 s on 4 vCPUs (AMD EPYC).", "r²SCAN single point (4 atoms, 3,136 k-points): 19 s on 4 vCPUs (AMD EPYC).", "Together these used 7.1 vCPU-minutes."]}}